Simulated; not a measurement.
{"material": "VNi₂Ga on AlAs(001)", "family": "metallic compounds on III–V and II–VI semiconductors", "design": {"semiconductor": "AlAs", "face": "(001)", "contact": "VNi2Ga"}, "name": "VNi₂Ga on AlAs(001)", "semiconductor": "AlAs", "semiconductor_face": "(001)", "contact": "VNi2Ga", "contact_structure": "relaxed from COD 1522462", "contact_space_group": "Fm-3m", "spin": "none, so any magnetic order is left out", "terminating_element": null, "segregated_element": null, "method": "Periodic cells of alternating semiconductor and contact, each with two interfaces and its own orientation of the contact, which takes the strain. The learned potential PET-MAD chose each cell's endings and arrangement. Our DFT code then relaxed all but the semiconductor's middle in r²SCAN (PAW, 480 eV). A barrier joins r²SCAN's Fermi level to the bulk's HSE06 band edges through the electrostatic potential in that middle, with spin–orbit coupling in the valence edge. It and the interface energy are means of the cell's two interfaces. The interface energy is against the bulk semiconductor and the strained contact, whose strain energy is the learned potential's, at the chemical potentials given, which are in the middle of any range that is left free, and against the pure element for any added atoms. That with no reservoir has each cell at the potentials that favour it least, of those that the two crystals allow. A relaxation has settled once its forces are under 0.12 eV/Å and the next step promises under 0.03 eV, or once they are under 0.35 eV/Å and two steps have gained under 0.03 eV.", "check_against_measurements": {"summary": "This method failed its comparison with measurements on such contacts. Against 47 published barriers of cleanly laid contacts on III–V crystals, nearly all pure metals and two on an antimony-covered face, it was 0.30 eV off (root mean square), and 0.19 eV too low on average. The difference between two contacts on one crystal was 0.22 eV off, which is worse than the 0.17 eV of predicting none, though the difference between two semiconductors under one metal did beat that. These compounds, the ordered alloys and interface energies are unchecked. So these values are this method's, and aren't known to be a real contact's.", "properties": {}}, "notes": ["with one cell, the barrier is that of the arrangement found, and another search could give a different one", "arsenic's chemical potential is against its layers as r²SCAN relaxed them, which lie much further apart than in grey arsenic", "every interface is clean and at 0 K; the search lets the outer 3 to 4 Å of each crystal mix, which for a reactive metal can take up most or all of the contact, as that may be only 11 Å thick", "the search is short and can miss the lowest arrangement, and the barriers have no image lowering or band bending", "the k-mesh is shifted to leave out the zone's centre, so states at a band's very edge aren't sampled; a negative barrier means that the Fermi level lies in the band, and its size is rough", "VASP supplied the band edges' small steps from the k-mesh to the true extrema, and the spin–orbit shift"], "caution": "Some of these results are doubtful; see the notes after them.", "electron_barrier_eV": 0.64, "hole_barrier_eV": 1.35, "hse06_band_gap_eV": 1.99, "interface_energy_J_per_m2": 0.58, "interface_energy_with_no_reservoir_J_per_m2": 1.3, "values_are": "means over the cells", "cells_without_a_result": 0, "barrier_standard_error_eV": 0.14, "barrier_standard_error_is": "from the 0.14 eV by which such a contact's cells usually scatter", "chemical_potentials_against_the_elements_eV": {"Al": -0.63, "As": -0.63, "V": -0.41, "Ni": -0.2, "Ga": -0.41}, "cells": [{"contact_face": "(100)", "contact_strains_percent": [-1.1, -1.1], "area_angstrom2": 64.4, "formula": "Al32As36Ga16Ni40V16", "electron_barrier_eV": 0.64, "hole_barrier_eV": 1.35, "interface_energy_J_per_m2": 0.58, "k_mesh": [4, 4, 1], "largest_force_eV_per_angstrom": 0.066, "relaxation_settled": true, "thickest_mixed_layer_angstrom": 0.0, "contact_atoms": 72, "contact_atoms_over_3.6_angstrom_from_the_semiconductors": 48, "structure_from_the_learned_potential": {"lattice_angstrom": [[8.028, 0.0, 0.0], [0.0, 8.028, 0.0], [2.019, -1.999, 36.879]], "species": ["Ni", "Ni", "Ni", "Ni", "Ni", "Ni", "Ni", "Ni", "V", "V", "V", "V", "Ga", "Ga", "Ga", "Ga", "Ni", "Ni", "Ni", "Ni", "Ni", "Ni", "Ni", "Ni", "As", "As", "As", "As", "Al", "Al", "Al", "Al", "As", "As", "As", "As", "Al", "Al", "Al", "Al", "As", "As", "As", "As", "Al", "Al", "Al", "Al", "As", "As", "As", "As", "Al", "Al", "Al", "Al", "As", "As", "As", "As", "Al", "Al", "Al", "Al", "As", "As", "As", "As", "Al", "Al", "Al", "Al", "As", "As", "As", "As", "Al", "Al", "Al", "Al", "As", "As", "As", "As", "Al", "Al", "Al", "Al", "As", "As", "As", "As", "Ni", "Ni", "Ni", "Ni", "Ni", "Ni", "Ni", "Ni", "Ga", "Ga", "Ga", "Ga", "V", "V", "V", "V", "Ni", "Ni", "Ni", "Ni", "Ni", "Ni", "Ni", "Ni", "V", "V", "V", "V", "Ga", "Ga", "Ga", "Ga", "Ni", "Ni", "Ni", "Ni", "Ni", "Ni", "Ni", "Ni", "V", "V", "V", "V", "Ga", "Ga", "Ga", "Ga"], "cartesian_positions_angstrom": [[6.017, 1.996, -15.516], [2.005, 2.002, -15.51], [2.004, 6.01, -15.511], [6.019, 6.016, -15.505], [8.027, 8.022, -15.503], [4.012, 4.007, -15.502], [4.02, 8.023, -15.5], [0.005, 4.008, -15.499], [8.022, 2.0, -14.053], [8.024, 6.015, -14.053], [4.01, 2.0, -14.053], [4.008, 6.014, -14.053], [2.007, 8.02, -14.05], [6.02, 4.004, -14.049], [6.022, 8.023, -14.042], [2.007, 4.006, -14.041], [4.014, 8.019, -12.686], [8.027, 4.006, -12.686], [4.018, 4.005, -12.685], [0.005, 8.02, -12.684], [6.016, 6.014, -12.63], [2.002, 6.019, -12.626], [2.002, 1.998, -12.626], [6.015, 2.005, -12.623], [4.01, 6.008, -11.362], [8.022, 6.008, -11.362], [8.024, 1.996, -11.361], [4.009, 1.993, -11.361], [2.003, 6.021, -9.924], [6.016, 6.021, -9.923], [6.016, 2.007, -9.923], [2.003, 2.007, -9.922], [2.007, 4.014, -8.527], [6.021, 8.027, -8.526], [2.007, 8.027, -8.527], [6.021, 4.014, -8.527], [4.013, 0.0, -7.097], [8.028, 4.014, -7.097], [4.014, 4.014, -7.097], [8.028, 0.0, -7.097], [4.014, 6.02, -5.688], [4.013, 2.007, -5.688], [8.027, 6.02, -5.688], [8.027, 2.007, -5.688], [6.021, 2.007, -4.257], [6.021, 6.021, -4.257], [2.007, 2.007, -4.257], [2.007, 6.021, -4.257], [6.021, 4.014, -2.838], [6.021, 0.0, -2.838], [2.007, 4.014, -2.838], [2.007, 0.0, -2.838], [0.0, 0.0, -1.419], [0.0, 4.014, -1.419], [4.014, 0.0, -1.419], [4.014, 4.014, -1.419], [0.0, 2.007, 0.0], [0.0, 6.021, 0.0], [4.014, 2.007, 0.0], [4.014, 6.021, 0.0], [2.007, 6.021, 1.419], [2.007, 2.007, 1.419], [6.021, 6.021, 1.419], [6.021, 2.007, 1.419], [2.007, 0.0, 2.838], [2.007, 4.014, 2.838], [6.021, 0.0, 2.838], [6.021, 4.014, 2.838], [4.014, 4.014, 4.257], [4.014, 0.0, 4.257], [8.028, 4.014, 4.257], [8.028, 0.0, 4.257], [4.015, 6.02, 5.688], [4.015, 2.006, 5.688], [8.028, 6.02, 5.688], [8.028, 2.006, 5.688], [6.022, 2.008, 7.096], [6.022, 6.021, 7.096], [2.008, 2.007, 7.096], [2.008, 6.022, 7.096], [2.008, -0.0, 8.526], [6.02, 8.027, 8.526], [2.006, 4.013, 8.526], [6.021, 4.014, 8.526], [-0.0, 0.0, 9.92], [4.013, 4.014, 9.919], [4.014, 8.028, 9.922], [8.027, 4.014, 9.922], [4.029, 6.018, 11.362], [4.028, 2.008, 11.362], [0.014, 2.004, 11.362], [0.016, 6.022, 11.362], [0.006, 4.014, 12.625], [4.012, 0.0, 12.625], [0.009, 0.001, 12.636], [4.032, 4.014, 12.635], [6.031, 2.006, 12.689], [2.018, 6.02, 12.689], [6.032, 6.009, 12.689], [2.017, 1.996, 12.689], [2.015, 4.009, 14.04], [6.022, 8.023, 14.04], [2.013, 8.023, 14.055], [6.034, 4.009, 14.056], [4.021, 2.004, 14.05], [4.021, 6.022, 14.05], [0.007, 2.009, 14.051], [0.007, 6.018, 14.05], [2.019, 6.012, 15.499], [2.019, 2.01, 15.5], [6.033, 6.023, 15.501], [6.032, 1.997, 15.5], [8.024, 8.027, 15.505], [4.019, 4.014, 15.507], [0.017, 4.015, 15.518], [4.022, 8.028, 15.518], [6.028, -0.0, 16.992], [6.026, 4.013, 16.986], [2.01, -0.001, 16.986], [2.017, 4.014, 16.991], [4.024, 2.008, 16.967], [4.024, 6.018, 16.966], [0.01, 2.003, 16.966], [0.012, 6.023, 16.967], [6.034, 2.01, 18.44], [6.032, 6.018, 18.439], [2.017, 2.006, 18.438], [2.02, 6.023, 18.442], [0.011, 0.002, 18.446], [0.008, 4.013, 18.435], [4.02, -0.0, 18.437], [4.026, 4.016, 18.443], [4.024, 6.022, 19.893], [4.022, 2.007, 19.89], [0.008, 6.019, 19.89], [0.009, 2.011, 19.893], [2.017, 8.029, 19.914], [2.015, 4.013, 19.913], [6.028, 8.028, 19.911], [6.032, 4.014, 19.915]]}, "structure_relaxed_in_r2scan": {"lattice_angstrom": [[8.028, 0.0, 0.0], [0.0, 8.028, 0.0], [2.017, -2.002, 36.869]], "species": ["Ni", "Ni", "Ni", "Ni", "Ni", "Ni", "Ni", "Ni", "V", "V", "V", "V", "Ga", "Ga", "Ga", "Ga", "Ni", "Ni", "Ni", "Ni", "Ni", "Ni", "Ni", "Ni", "As", "As", "As", "As", "Al", "Al", "Al", "Al", "As", "As", "As", "As", "Al", "Al", "Al", "Al", "As", "As", "As", "As", "Al", "Al", "Al", "Al", "As", "As", "As", "As", "Al", "Al", "Al", "Al", "As", "As", "As", "As", "Al", "Al", "Al", "Al", "As", "As", "As", "As", "Al", "Al", "Al", "Al", "As", "As", "As", "As", "Al", "Al", "Al", "Al", "As", "As", "As", "As", "Al", "Al", "Al", "Al", "As", "As", "As", "As", "Ni", "Ni", "Ni", "Ni", "Ni", "Ni", "Ni", "Ni", "Ga", "Ga", "Ga", "Ga", "V", "V", "V", "V", "Ni", "Ni", "Ni", "Ni", "Ni", "Ni", "Ni", "Ni", "V", "V", "V", "V", "Ga", "Ga", "Ga", "Ga", "Ni", "Ni", "Ni", "Ni", "Ni", "Ni", "Ni", "Ni", "V", "V", "V", "V", "Ga", "Ga", "Ga", "Ga"], "cartesian_positions_angstrom": [[6.018, 2.001, -15.498], [2.006, 2.003, -15.494], [2.006, 6.014, -15.497], [6.021, 6.017, -15.492], [8.028, 8.022, -15.457], [4.014, 4.007, -15.457], [4.016, 8.022, -15.458], [0.001, 4.009, -15.458], [8.027, 2.002, -14.045], [8.028, 6.015, -14.045], [4.014, 2.001, -14.045], [4.013, 6.015, -14.045], [2.007, 8.022, -14.04], [6.021, 4.008, -14.04], [6.021, 8.024, -14.038], [2.007, 4.01, -14.037], [4.014, 8.022, -12.713], [8.027, 4.009, -12.713], [4.014, 4.009, -12.713], [0.001, 8.023, -12.713], [6.021, 6.016, -12.618], [2.007, 6.018, -12.615], [2.006, 2.002, -12.617], [6.02, 2.004, -12.614], [4.014, 6.014, -11.37], [8.027, 6.015, -11.371], [8.028, 2.001, -11.37], [4.013, 2.001, -11.37], [2.007, 6.021, -9.943], [6.02, 6.021, -9.942], [6.02, 2.007, -9.942], [2.006, 2.007, -9.942], [2.006, 4.014, -8.531], [6.02, 8.028, -8.531], [2.006, 8.028, -8.531], [6.02, 4.014, -8.531], [4.014, -0.001, -7.105], [8.027, 4.013, -7.105], [4.014, 4.014, -7.105], [8.027, -0.001, -7.105], [4.014, 6.02, -5.68], [4.014, 2.007, -5.681], [8.027, 6.02, -5.68], [8.028, 2.006, -5.681], [6.021, 2.007, -4.257], [6.021, 6.021, -4.257], [2.007, 2.007, -4.257], [2.007, 6.021, -4.257], [6.021, 4.014, -2.838], [6.021, 0.0, -2.838], [2.007, 4.014, -2.838], [2.007, 0.0, -2.838], [0.0, 0.0, -1.419], [0.0, 4.014, -1.419], [4.014, 0.0, -1.419], [4.014, 4.014, -1.419], [0.0, 2.007, 0.0], [0.0, 6.021, 0.0], [4.014, 2.007, 0.0], [4.014, 6.021, 0.0], [2.007, 6.021, 1.419], [2.007, 2.007, 1.419], [6.021, 6.021, 1.419], [6.021, 2.007, 1.419], [2.007, 0.0, 2.838], [2.007, 4.014, 2.838], [6.021, 0.0, 2.838], [6.021, 4.014, 2.838], [4.014, 4.014, 4.257], [4.014, 0.0, 4.257], [8.028, 4.014, 4.257], [8.028, 0.0, 4.257], [4.015, 6.02, 5.681], [4.015, 2.007, 5.681], [8.029, 6.021, 5.68], [8.029, 2.007, 5.68], [6.023, 2.006, 7.105], [6.023, 6.02, 7.105], [2.009, 2.006, 7.106], [2.009, 6.02, 7.106], [2.01, -0.0, 8.532], [6.023, 8.027, 8.532], [2.009, 4.013, 8.532], [6.023, 4.013, 8.532], [0.003, -0.0, 9.942], [4.016, 4.013, 9.943], [4.016, 8.027, 9.945], [8.03, 4.013, 9.945], [4.026, 6.018, 11.373], [4.026, 2.008, 11.373], [0.012, 2.004, 11.373], [0.012, 6.022, 11.373], [0.007, 4.013, 12.613], [4.019, -0.001, 12.614], [0.008, -0.0, 12.625], [4.024, 4.013, 12.624], [6.031, 2.007, 12.716], [2.018, 6.02, 12.716], [6.032, 6.019, 12.716], [2.018, 2.006, 12.716], [2.014, 4.013, 14.04], [6.025, 8.026, 14.04], [2.017, 8.027, 14.044], [6.033, 4.013, 14.044], [4.024, 2.005, 14.048], [4.024, 6.021, 14.048], [0.01, 2.008, 14.048], [0.01, 6.018, 14.048], [2.017, 6.018, 15.46], [2.017, 2.007, 15.46], [6.031, 6.02, 15.46], [6.03, 2.004, 15.46], [8.032, 8.028, 15.494], [4.023, 4.014, 15.496], [0.013, 4.015, 15.506], [4.022, 8.028, 15.504], [6.031, -0.001, 16.978], [6.031, 4.013, 16.978], [2.015, -0.0, 16.978], [2.019, 4.013, 16.978], [4.024, 2.009, 16.96], [4.024, 6.019, 16.959], [0.01, 2.004, 16.958], [0.011, 6.024, 16.96], [6.031, 2.007, 18.436], [6.031, 6.019, 18.436], [2.016, 2.005, 18.436], [2.018, 6.022, 18.437], [0.01, 0.001, 18.441], [0.01, 4.013, 18.432], [4.021, -0.0, 18.434], [4.026, 4.015, 18.44], [4.024, 6.021, 19.895], [4.024, 2.006, 19.895], [0.01, 6.02, 19.895], [0.01, 2.008, 19.894], [2.017, 8.028, 19.915], [2.016, 4.013, 19.913], [6.028, 8.027, 19.913], [6.032, 4.013, 19.915]]}}], "notes_on_the_results": {"notes": ["in cell 1 the two interfaces together are rich in the semiconductor's anions, as the search could choose among a face's endings and add atoms; a real contact with fewer to draw on could have another barrier", "the search could add or remove atoms at the chemical potentials given, as if from a reservoir, and the interface energy includes what that gained; had the two crystals been their only source, with pure elements left over, the same cells would give 1.30 J/m², or less if those elements reacted in turn"]}, "run_times": ["structure search with the learned potential PET-MAD, 2 runs (140 to 172 atoms): 721 to 880 s each on 16 vCPUs (AMD EPYC).", "r²SCAN relaxation in our DFT code (140 atoms): 303 s on 16 vCPUs (Intel Xeon).", "r²SCAN single point in our DFT code (140 atoms): 1,893 s on 16 vCPUs (Intel Xeon)."]}